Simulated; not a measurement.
{"material": "amorphous SiO₂/largely crystalline HfO₂ with an oxide layer of 75% Lu and 25% V", "family": "dipole layers between amorphous silica and largely crystalline hafnia", "design": {"dopant": "Lu", "codopant": "V", "share": 25}, "added_cations_1e14_per_cm2": {"Lu": 5.44, "V": 1.81}, "method": "Learned potentials made this structure. NEP89 quenched the two films, and PET-MAD relaxed them, and then, with every mass set to 25 u, melted the middle of the stack at 5000 K, held it at 3200 K for 4.5 ps, cooled it to 1400 K in 9 ps and then to 100 K, and relaxed it. r²SCAN at 500 eV (PAW, Γ point, dipole correction) then relaxed it for up to 12 steps, towards 0.12 eV/Å. Atoms tagged 0 stayed where the potentials put them, and those tagged 2 moved as one body. The undoped stacks' and crystalline oxides' values were calculated beforehand in the DFT code, with the same PAW files. A threshold shift is the vacuum step of a blank, which is the same stack with a layer of HfO₂, less this stack's.", "check_against_measurements": "This method missed its check: for six elements, differences between mean shifts were 0.32 V off, where 0.25 was allowed and predicting no change gives 0.44. That supports a large change's direction, and not its size. The other quantities are unchecked. No measured shift was compared for Lu. No measured shift was compared for V.", "limits": "There is no silicon channel, gate metal or fixed charge, and the layer was put at the interface by hand. The potentials have no explicit long-range electrostatics. PET-MAD's energies favour large dipoles more than r²SCAN's do, so it probably exaggerates differences between layers. The slab's free faces can set its gap. The melt's height is fixed by an assumed volume for each oxide, which the added thickness mostly repeats.", "note": "This is one small glass. Its step scatters from glass to glass by 0.6 to 1.2 V, depending on the layer, so only the mean of many is a prediction. A state's shares are as the DFT code divides it among the atoms, and another division would give other shares.", "zero_of_the_shifts": "The blank only adds HfO₂ to HfO₂, which should shift nothing, yet its vacuum step lies 0.26 ± 0.05 V from that of the stack with no layer, for an unknown cause. So the zero of these shifts is unsure by about that much, and those from the blank were mostly more negative than the measured ones. This layer's mean shift is negative from the blank and positive from the stack with no layer, so the calculation doesn't show which way it moves a threshold.", "threshold_shift_of_all_cells_V": {"mean": -0.107, "standard_error": 0.081, "cells": 127, "mean_from_the_stack_with_no_layer": 0.166}, "r2SCAN": {"vacuum_step_hafnia_less_silica_eV": -1.282, "slab_gap_eV": 1.935, "highest_filled_state_shares": {"O": 0.93, "Si": 0.0, "Hf": 0.04, "V": 0.0, "Lu": 0.03}, "lowest_empty_state_shares": {"O": 0.25, "Si": 0.01, "Hf": 0.01, "V": 0.72, "Lu": 0.01}, "threshold_shift_V": -0.579, "largest_force_left_eV_per_angstrom": 0.197, "dopants": {"Lu": {"effective_coordination_number": 5.65, "oxygen_bond_angstrom": 2.229, "share_of_its_oxygens_on_Si": 0.19, "share_of_its_oxygens_on_Hf": 0.81}, "V": {"effective_coordination_number": 4.35, "oxygen_bond_angstrom": 1.743, "share_of_its_oxygens_on_Si": 0.38, "share_of_its_oxygens_on_Hf": 0.25}}, "Si_O_Si_bridges": 42, "oxygens_on_one_Si": 12, "O_O_bonds": 0}, "structure_from_the_learned_potentials": {"cell_angstrom": [10.5, 10.5, 29.0], "elements": "O O O O Si O Si O O O O O Si O O Si Si Si O Si Si O O O Si O Si O O Si O O O Si O O O O O Si Si O O Si O O O O O Si Si O O O O O O Si Si O Si O O O Si Si O O Si O O Si O Hf Hf O O O O O O O O O O O O Hf O O Hf Hf O O O Hf Hf O O Hf O Hf Hf O Hf Hf Hf Hf O O Hf O Hf O O O O O O O O O O Hf O O O O Hf Hf Hf Hf O O O O Hf O Hf O O Hf O O V O Lu Lu Lu O O O O O O O V O O O O Lu O Lu Lu O", "tags": "0100111100100001010001101111000100100000111011001000101111110001101011012121122222111221122212221112111211211122221211112111212221121222222121111111111111111111111111", "positions_angstrom": [[7.958, 3.794, 7.599], [6.208, 9.296, 10.117], [5.118, 6.359, 5.299], [9.864, 5.05, 6.048], [2.878, 9.706, 9.508], [0.859, 2.906, 9.788], [4.605, 3.095, 10.166], [3.071, 3.581, 14.513], [9.252, 0.925, 7.751], [0.346, 1.408, 5.618], [6.81, 0.352, 12.197], [6.62, 9.999, 7.613], [1.799, 3.466, 8.562], [5.679, 4.941, 7.388], [5.818, 0.955, 5.44], [1.646, 7.603, 11.187], [1.825, 1.175, 6.295], [5.355, 6.211, 13.283], [1.164, 7.209, 6.506], [4.845, 2.131, 5.991], [5.746, 4.946, 5.755], [6.035, 3.712, 9.641], [6.729, 9.604, 17.967], [1.703, 10.051, 6.301], [0.958, 1.384, 10.428], [3.81, 6.124, 12.843], [7.916, 6.43, 11.965], [8.352, 4.913, 12.442], [5.318, 7.782, 7.629], [0.31, 5.913, 7.08], [3.46, 8.271, 5.954], [5.043, 1.794, 13.887], [8.858, 8.914, 8.78], [5.643, 9.071, 8.562], [2.725, 8.802, 10.864], [2.117, 8.838, 8.379], [7.311, 4.863, 5.291], [4.976, 3.59, 5.239], [1.847, 2.175, 7.583], [2.095, 8.552, 6.781], [9.472, 7.501, 9.419], [2.566, 7.326, 15.023], [7.686, 0.818, 9.782], [9.296, 1.217, 6.121], [8.338, 7.556, 13.034], [3.365, 3.468, 9.129], [4.357, 10.012, 8.88], [9.771, 6.56, 8.105], [8.434, 6.758, 10.436], [6.4, 3.652, 8.072], [5.002, 7.804, 6.029], [8.697, 2.614, 5.545], [0.323, 7.781, 10.272], [8.28, 0.032, 5.572], [10.201, 0.41, 10.092], [7.417, 2.6, 13.702], [5.762, 9.99, 14.428], [8.97, 0.066, 9.085], [6.36, 0.403, 10.605], [2.353, 6.178, 10.785], [6.719, 10.214, 5.976], [3.318, 1.574, 5.717], [5.481, 2.404, 7.501], [1.208, 7.696, 12.76], [1.196, 7.95, 14.368], [8.514, 4.124, 6.103], [2.264, 0.656, 9.79], [6.064, 8.851, 5.351], [8.473, 3.87, 13.689], [6.275, 6.359, 11.96], [1.253, 4.799, 7.813], [2.98, 5.119, 11.873], [6.287, 2.386, 21.937], [7.195, 9.503, 20.014], [7.752, 2.384, 23.33], [2.87, 7.084, 19.368], [8.234, 0.642, 19.348], [1.034, 5.887, 21.941], [1.034, 9.391, 21.937], [1.037, 2.39, 21.947], [9.01, 9.4, 21.74], [3.798, 7.64, 23.696], [7.687, 3.513, 19.596], [5.651, 0.593, 20.15], [1.712, 4.413, 12.522], [6.604, 4.132, 23.759], [3.761, 9.401, 21.741], [9.44, 2.341, 19.457], [9.614, 6.008, 18.018], [3.796, 4.138, 23.707], [5.174, 7.635, 22.231], [7.756, 5.883, 23.329], [5.666, 4.787, 14.045], [1.359, 7.639, 23.749], [9.012, 2.387, 21.748], [5.168, 0.637, 22.229], [1.268, 2.749, 13.498], [0.122, 7.911, 20.1], [1.382, 8.646, 17.815], [10.418, 0.64, 22.232], [0.324, 0.923, 20.156], [3.454, 5.168, 19.68], [1.915, 8.724, 19.787], [6.609, 7.634, 23.755], [8.444, 5.489, 19.605], [1.256, 0.223, 16.458], [7.757, 9.388, 23.326], [2.233, 1.85, 19.771], [2.903, 10.421, 19.446], [3.305, 10.47, 16.454], [2.506, 5.887, 23.326], [6.284, 9.386, 21.941], [2.505, 2.388, 23.335], [9.044, 4.138, 23.703], [10.034, 4.175, 20.119], [1.352, 0.636, 23.758], [1.443, 1.824, 17.931], [6.273, 1.621, 17.608], [1.161, 4.914, 16.356], [3.532, 5.068, 17.712], [9.043, 0.636, 23.704], [5.59, 8.119, 19.869], [5.102, 4.16, 20.182], [6.313, 7.48, 17.959], [6.601, 0.637, 23.755], [1.368, 9.517, 14.76], [3.794, 0.64, 23.703], [1.356, 4.14, 23.761], [10.421, 7.639, 22.227], [5.96, 2.484, 19.378], [9.859, 5.592, 16.098], [10.42, 4.136, 22.235], [3.984, 2.19, 18.673], [9.011, 5.889, 21.744], [9.048, 7.64, 23.697], [3.764, 5.884, 21.743], [2.505, 9.391, 23.325], [3.761, 2.392, 21.749], [5.168, 4.133, 22.234], [9.804, 10.132, 16.996], [6.285, 5.882, 21.944], [8.06, 0.763, 17.125], [6.776, 5.682, 18.515], [1.374, 1.837, 15.325], [6.613, 0.954, 13.822], [8.1, 7.775, 19.425], [4.017, 8.93, 15.104], [2.592, 6.827, 17.103], [9.681, 8.233, 18.029], [4.869, 3.245, 16.205], [1.207, 1.479, 12.013], [4.084, 3.936, 11.47], [5.126, 1.529, 10.529], [4.538, 7.971, 16.991], [2.106, 3.854, 19.88], [7.865, 0.379, 15.05], [4.748, 3.391, 14.602], [5.583, 7.438, 14.312], [7.884, 7.643, 16.561], [10.442, 7.29, 15.207], [9.128, 2.353, 17.505], [2.595, 3.302, 16.767], [8.45, 4.687, 15.093], [7.482, 8.496, 14.657], [4.62, 0.078, 18.109], [9.919, 3.179, 13.642]]}, "structure_after_r2SCAN": {"cell_angstrom": [10.5, 10.5, 29.0], "elements": "O O O O Si O Si O O O O O Si O O Si Si Si O Si Si O O O Si O Si O O Si O O O Si O O O O O Si Si O O Si O O O O O Si Si O O O O O O Si Si O Si O O O Si Si O O Si O O Si O Hf Hf O O O O O O O O O O O O Hf O O Hf Hf O O O Hf Hf O O Hf O Hf Hf O Hf Hf Hf Hf O O Hf O Hf O O O O O O O O O O Hf O O O O Hf Hf Hf Hf O O O O Hf O Hf O O Hf O O V O Lu Lu Lu O O O O O O O V O O O O Lu O Lu Lu O", "tags": "0100111100100001010001101111000100100000111011001000101111110001101011012121122222111221122212221112111211211122221211112111212221121222222121111111111111111111111111", "positions_angstrom": [[7.958, 3.794, 7.599], [6.224, 9.267, 10.099], [5.118, 6.359, 5.299], [9.864, 5.05, 6.048], [2.881, 9.695, 9.518], [0.857, 2.903, 9.776], [4.612, 3.048, 10.142], [3.211, 3.407, 14.345], [9.252, 0.925, 7.751], [0.346, 1.408, 5.618], [6.949, 0.252, 12.114], [6.62, 9.999, 7.613], [1.799, 3.466, 8.562], [5.679, 4.941, 7.388], [5.818, 0.955, 5.44], [1.671, 7.526, 11.092], [1.825, 1.175, 6.295], [5.417, 6.238, 13.06], [1.164, 7.209, 6.506], [4.845, 2.131, 5.991], [5.746, 4.946, 5.755], [6.034, 3.694, 9.637], [6.91, 9.482, 17.744], [1.703, 10.051, 6.301], [0.924, 1.397, 10.449], [3.891, 6.193, 12.566], [8.024, 6.343, 11.868], [8.461, 4.824, 12.344], [5.318, 7.782, 7.629], [0.31, 5.913, 7.08], [3.46, 8.271, 5.954], [5.252, 1.82, 13.513], [8.858, 8.914, 8.78], [5.643, 9.071, 8.562], [2.773, 8.722, 10.828], [2.117, 8.838, 8.379], [7.311, 4.863, 5.291], [4.976, 3.59, 5.239], [1.847, 2.175, 7.583], [2.095, 8.552, 6.781], [9.496, 7.513, 9.39], [2.766, 7.167, 14.795], [7.677, 0.822, 9.719], [9.296, 1.217, 6.121], [8.489, 7.458, 12.918], [3.372, 3.442, 9.109], [4.357, 10.012, 8.88], [9.771, 6.56, 8.105], [8.502, 6.688, 10.351], [6.4, 3.652, 8.072], [5.002, 7.804, 6.029], [8.697, 2.614, 5.545], [0.35, 7.816, 10.215], [8.28, 0.032, 5.572], [10.192, 0.406, 10.088], [7.647, 2.57, 13.659], [5.83, 10.075, 14.399], [8.972, 0.06, 9.075], [6.386, 0.375, 10.567], [2.327, 6.094, 10.62], [6.719, 10.214, 5.976], [3.318, 1.574, 5.717], [5.481, 2.404, 7.501], [1.231, 7.539, 12.66], [1.346, 7.767, 14.261], [8.514, 4.124, 6.103], [2.257, 0.628, 9.897], [6.064, 8.851, 5.351], [8.47, 3.976, 13.736], [6.392, 6.306, 11.781], [1.253, 4.799, 7.813], [2.996, 5.111, 11.762], [6.564, 2.207, 21.638], [7.475, 9.344, 19.722], [8.028, 2.205, 23.031], [3.082, 6.918, 19.084], [8.41, 0.59, 19.091], [1.31, 5.708, 21.642], [1.311, 9.212, 21.638], [1.313, 2.211, 21.648], [9.286, 9.221, 21.44], [4.074, 7.461, 23.397], [7.975, 3.36, 19.264], [5.874, 0.419, 19.866], [1.751, 4.489, 12.526], [6.881, 3.953, 23.46], [4.038, 9.222, 21.442], [9.749, 2.184, 19.113], [9.77, 5.705, 17.637], [4.073, 3.959, 23.408], [5.45, 7.456, 21.932], [8.033, 5.704, 23.03], [5.7, 4.83, 13.845], [1.636, 7.46, 23.45], [9.289, 2.208, 21.449], [5.444, 0.458, 21.93], [1.31, 2.835, 13.527], [0.36, 7.665, 19.801], [1.601, 8.495, 17.496], [10.695, 0.46, 21.933], [0.559, 0.729, 19.887], [3.773, 5.03, 19.396], [2.092, 8.552, 19.46], [6.886, 7.455, 23.456], [8.687, 5.318, 19.305], [1.398, 0.109, 16.321], [8.033, 9.209, 23.027], [2.487, 1.701, 19.571], [3.102, 10.268, 19.198], [3.439, 10.473, 16.257], [2.783, 5.708, 23.027], [6.56, 9.207, 21.642], [2.781, 2.209, 23.036], [9.32, 3.959, 23.404], [10.316, 3.996, 19.815], [1.629, 0.458, 23.459], [1.568, 1.736, 17.778], [6.474, 1.478, 17.314], [1.517, 4.688, 16.168], [3.894, 4.92, 17.435], [9.32, 0.457, 23.405], [5.86, 7.937, 19.633], [5.387, 3.962, 19.897], [6.496, 7.347, 17.702], [6.878, 0.458, 23.456], [1.519, 9.336, 14.645], [4.071, 0.46, 23.404], [1.632, 3.962, 23.462], [10.698, 7.46, 21.928], [6.259, 2.306, 19.104], [10.13, 5.159, 15.77], [10.697, 3.957, 21.936], [4.196, 2.018, 18.391], [9.288, 5.71, 21.444], [9.325, 7.462, 23.398], [4.04, 5.705, 21.444], [2.782, 9.212, 23.026], [4.038, 2.212, 21.45], [5.445, 3.954, 21.935], [9.975, 9.96, 16.808], [6.562, 5.703, 21.645], [8.252, 0.62, 16.884], [6.972, 5.569, 18.308], [1.491, 1.694, 15.163], [6.772, 0.91, 13.709], [8.371, 7.65, 19.06], [4.081, 8.904, 14.928], [2.786, 6.593, 16.848], [9.895, 7.93, 17.556], [5.165, 3.101, 15.901], [1.03, 1.597, 12.044], [4.06, 3.867, 11.444], [5.153, 1.491, 10.515], [4.694, 7.926, 16.767], [2.431, 3.721, 19.597], [8.077, 0.251, 14.82], [4.906, 3.338, 14.328], [5.651, 7.51, 14.028], [7.995, 7.634, 16.303], [10.675, 7.025, 15.177], [9.344, 2.215, 17.156], [2.937, 3.081, 16.637], [8.25, 4.898, 15.039], [7.561, 8.473, 14.45], [4.833, -0.091, 17.866], [10.08, 3.638, 14.101]]}, "run_times": ["melt and quench of 2 cells with the learned potential PET-MAD, 64 runs (166 atoms): 2,154 to 5,784 s each on 4 vCPUs (AMD EPYC, Intel Xeon).", "r²SCAN relaxation, 128 runs (166 atoms): 105 to 1,331 s each on 16 vCPUs (AMD EPYC, Intel Xeon).", "HSE06 single point, 4 runs (166 atoms): 448 to 877 s each on 16 vCPUs (AMD EPYC, Intel Xeon)."]}